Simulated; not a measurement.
{"formula": "Ca5Au2Sb", "space_group": "I4/mcm", "property": "relaxed structure and formation energy", "method": {"name": "r²SCAN", "program": "our DFT code", "known_error": "On alloys and other crystals with few anions or none in our tests, it missed measured formation enthalpies by 0.05 eV per atom and volumes by 1.5% on average. Its competing phases and elements may have used any of our builds. Put on one zero, their energies agreed within 0.13 meV per atom in nine of ten, but about one magnetic run in fifty ended in another state."}, "notes": ["A learned potential took the relaxation's first steps, and DFT finished it. No distortion of lower symmetry was looked for, except any that an order of spins or orbitals brings, so the crystal may be unstable against one.", "The values with spin–orbit coupling rest on a further run, with no atom moved and the spins started along c. All the others leave it out. In our tests on six compounds, our DFT code and VASP differed by 0.01 eV per atom on average in the coupling's effect on the formation energy.", "The hull is built from a list of measured and predicted phases of these elements, in the same method. Most of those were relaxed by a learned potential and then loosely by DFT, which in a few left the potential's cell as it was.", "In our tests the cohesive energies of 22 transition metals missed by 0.4 eV per atom on average, and a compound carries its elements' errors in proportion.", "The states at the Fermi level are averaged over about 0.1 eV.", "A label such as Ca1 counts that element's sites, in the structure's order.", "The formation energy is relative to fcc Ca, fcc Au and rhombohedral Sb.", "Our list of phases has no other structure of this formula, so none was compared."], "caution": "Some of these results are doubtful; see the notes after them.", "values": {"formation_energy_eV_per_atom": -0.844, "energy_above_hull_meV_per_atom": 27, "cohesive_energy_eV_per_atom": 3.32, "band_gap_eV": 0.0, "states_at_fermi_level_per_eV_per_atom": 0.48, "unenhanced_sommerfeld_coefficient_mJ_per_K2_per_mol_of_atoms": 1.14, "density_g_per_cm3": 5.15, "volume_Å3_per_atom": 28.86, "magnetic_order": "ferromagnetic", "kind_of_order_is_decided_in_this_method": true, "net_moment_μB_per_formula_unit": 0.4, "formation_energy_with_spin_orbit_eV_per_atom": -0.858, "band_gap_with_spin_orbit_eV": 0.0, "states_at_fermi_level_with_spin_orbit_per_eV_per_atom": 0.54, "dimensions_of_bonding": 3, "is_polar": false, "nearest_neighbours_Å": {"Au–Au": 2.86, "Ca–Au": 3.06, "Ca–Sb": 3.37}, "neighbours": {"Ca1": "4 Au at 3.13 Å, 8 Ca at 3.59 Å and 2 Sb at 3.65 Å", "Ca2": "3 Au (1 at 3.06 and 2 at 3.13 Å), 2 Sb at 3.37 Å and 4 Ca (2 at 3.59, 1 at 3.71 and 1 at 3.81 Å)", "Au": "1 Au at 2.86 Å and 8 Ca (2 at 3.06 and 6 at 3.13 Å)", "Sb": "10 Ca (8 at 3.37 and 2 at 3.65 Å)"}, "lowest_mixture_of_other_formulas": [{"formula": "Ca5Au3", "space_group": "I4/mcm", "share_of_atoms": 0.667, "formation_energy_eV_per_atom": -0.71, "structure_is_from": "the Materials Project"}, {"formula": "Ca5Sb3", "space_group": "Pnma", "share_of_atoms": 0.333, "formation_energy_eV_per_atom": -1.194, "structure_is_from": "the Materials Project"}], "energy_above_that_mixture_meV_per_atom": 27}, "structure": {"cell": {"a": 7.95, "c": 14.613}, "sites": [["Ca", "4c", 0, 0, 0], ["Ca", "16l", 0.1692, 0.6692, 0.1392], ["Au", "8h", 0.373, 0.873, 0], ["Sb", "4a", 0, 0, 0.25]], "relaxed_in": "r²SCAN", "before_relaxation": {"source": "a calculated one, made by putting other elements into a structure from the Materials Project or the Crystallography Open Database and relaxing it with the learned potential PET-OMat", "space_group": "I4/mcm", "cell": {"a": 8.053, "c": 14.491}, "sites": [["Ca", "4c", 0, 0, 0], ["Ca", "16l", 0.167, 0.667, 0.1398], ["Au", "8h", 0.3716, 0.8716, 0], ["Sb", "4a", 0, 0, 0.25]]}}, "notes_on_the_results": {"notes": ["The relaxed crystal is itself among the listed phases, one from Alexandria.", "DFT often gives a metal weak moments that the real one lacks, so this one's may not be real."]}, "run_times": {"relaxation_and_ground_state": ["The learned potential PET-MAD, first guess at the structure, which DFT may not use (16 atoms): 16 s on 4 vCPUs (AMD EPYC).", "Our DFT code, r²SCAN single point, 13 runs: from 12 s (16 atoms, 128 k-points, light settings) to 3.6 min (32 atoms, 64 k-points, spin-polarised, light settings) on 4 vCPUs, summing to 17 min.", "Our DFT code, r²SCAN relaxation, 2 runs (16 atoms): 72 s (5×5×5 k-mesh, 5 steps) and 2.9 min (200 k-points, spin-polarised, 4 steps) on 4 vCPUs.", "Our DFT code, r²SCAN single point with band energies (16 atoms, 200 k-points, bands at 61 k-points, spin-polarised): 80 s on 4 vCPUs (AMD EPYC).", "Our DFT code, r²SCAN single point with density of states (16 atoms, 75 k-points, 600-point k-mesh for the density of states, spin-polarised): 65 s on 4 vCPUs (AMD EPYC 9R45).", "Our DFT code, r²SCAN+SOC single point with density of states (16 atoms, 75 k-points, 600-point k-mesh for the density of states): 7 s on one H100 GPU.", "Together these used 95 vCPU-minutes and 7 s of an H100."]}}